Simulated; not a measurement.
{"material": "amorphous As₂₁Se₇₉", "family": "selector and phase-change alloys", "design": {"base": "Se", "second": "As", "second_percent": 21, "third": null, "third_percent": 0, "fourth": null, "fourth_percent": 0}, "nominal_atomic_percent": {"As": 21.0, "Se": 79.0}, "method": "One cell of this glass, which learned potentials quenched from the melt and DFT then relaxed. One cell's values scatter about the glass's. The melts were cooled under a load, which was chosen to bring six trial glasses near their measured densities. So fast a quench leaves more disorder than a real glass has, and the composition may really crystallise or unmix. VASP then calculated the cells in r²SCAN+rVV10 at one k-point, without spin. A learned potential proposes how the ions follow a strain or a field, and directions in which it slides are pinned. That can leave one cell's modulus a fifth too high. The moduli are Voigt's averages, an upper bound. Neighbours are counted within 0.4 Å of the sum of their covalent radii but not across four-membered rings, and their means are over the atoms. The mean bond length averages each kind of bond's median. The formation energy is from the elements' crystals and molecules, with no correction. The electrons' responses are plain r²SCAN's. The spectrum is of independent electrons on a finer mesh, with the empty bands raised by HSE06's shift. Tauc's line is fitted where α is 100,000 to 400,000 per cm. The index is at 1550 nm, from that spectrum alone. The index leaves out the defects' absorption, below the Tauc gap or under 0.25 eV in r²SCAN. A nearly gapless cell's index can be a fifth from the others'.", "check_against_measurements": {"summary": "Against measurements on chalcogenide films and glasses, this method's mean error, and its root-mean-square error in a change, were: density 3% low and 4% (32 cases, and 1 with no value); Young's modulus 14% low and 20% (32 cases); index 7% high and 11% (18 cases); dielectric constant κ 4% high and 24% (8 cases, and 2 with no value); Tauc gap 22% low and 29% (27 cases). Over amorphous materials of all sorts, they were 1% high and 2% for 50 bond lengths, and 1% high and 13% for 53 coordination numbers. Between like materials the Tauc gap did no better than predicting no change. There were too few cases to judge dielectric constant κ. No formation energy or thermal conductivity was compared.", "properties": {"density": {"bar": "met", "least_change_taken_as_resolved": "10%"}, "Young's modulus": {"bar": "missed, with an error in a change of 20%, against a bar of 13% and 44% for predicting no change", "least_change_taken_as_resolved": "22%"}, "refractive index": {"bar": "missed, with an error in a change of 11%, against a bar of 3.5% and 22% for predicting no change", "least_change_taken_as_resolved": "13%"}, "mean bond length": {"bar": "missed, with an error in a change of 2.7% among films, against a bar of 2% and 22% for predicting no change", "least_change_taken_as_resolved": "4%"}, "mean coordination number": {"bar": "missed, with an error in a change of 13% (15% among films), against a bar of 10% and 69% for predicting no change", "least_change_taken_as_resolved": "17%"}}, "failed": {"Tauc gap, between like materials": "an error in a change of 29%, against a bar of 9% and 24% for predicting no change"}}, "atoms_in_the_cell": {"As": 20, "Se": 77}, "density_g_per_cm3": 4.285, "youngs_modulus_gpa": 13.042, "mean_coordination": 2.206, "mean_bond_length_angstrom": 2.398, "formation_energy_ev_per_atom": 0.03, "static_dielectric_constant": 9.097, "refractive_index": 2.721, "tauc_gap_ev": 1.585, "bulk_modulus_gpa": 11.722, "shear_modulus_gpa": 4.961, "electronic_dielectric_constant": 7.192, "hse06_gap_between_levels_at_gamma_ev": 1.667, "failures": [], "structure_from_the_learned_potential": {"cubic_cell_side_angstrom": 14.337, "positions_angstrom": {"As": [[13.524, 8.214, 7.723], [6.166, 1.234, 8.238], [2.381, 9.989, 8.859], [7.11, 5.013, 7.828], [12.492, 12.313, 6.54], [5.739, 13.055, 5.844], [12.832, 0.811, 4.799], [3.952, 12.859, 1.233], [8.504, 5.05, 4.504], [10.71, 11.22, 5.151], [5.176, 8.299, 10.318], [11.313, 9.758, 2.281], [9.488, 12.132, 12.087], [5.413, 10.284, 3.586], [1.76, 12.18, 11.776], [6.1, 11.835, 12.854], [8.952, 3.8, 11.909], [10.471, 4.561, 1.739], [13.344, 12.44, 14.018], [11.893, 10.506, 9.671]], "Se": [[11.014, 12.097, 2.95], [12.662, 4.416, 12.21], [6.447, 8.183, 4.213], [7.369, 11.0, 0.474], [5.303, 4.382, 1.195], [11.878, 4.595, 10.051], [7.477, 11.467, 10.908], [12.306, 3.124, 1.094], [14.084, 13.467, 11.979], [11.029, 6.89, 13.549], [6.174, 5.139, 13.426], [14.2, 13.192, 5.071], [14.163, 2.531, 12.292], [3.407, 13.791, 3.412], [7.591, 14.043, 7.009], [4.118, 10.132, 5.651], [8.501, 8.184, 3.119], [10.945, 10.218, 11.891], [8.154, 2.214, 2.722], [10.069, 11.633, 8.61], [4.397, 13.975, 8.764], [11.092, 14.252, 6.24], [0.604, 6.991, 13.821], [1.462, 12.14, 9.385], [13.552, 1.103, 8.37], [6.089, 2.233, 1.521], [2.168, 4.646, 7.019], [1.815, 6.656, 1.396], [4.181, 5.728, 12.305], [1.763, 11.838, 1.686], [9.023, 5.897, 6.7], [1.253, 2.477, 2.605], [1.954, 9.873, 4.853], [3.866, 5.357, 8.459], [13.976, 4.246, 2.357], [2.984, 3.831, 3.429], [1.775, 3.304, 13.228], [11.671, 9.071, 4.552], [3.495, 9.416, 13.601], [0.557, 6.948, 9.257], [3.484, 13.952, 12.031], [7.029, 14.055, 13.379], [10.41, 13.399, 10.232], [5.188, 0.618, 4.449], [8.994, 8.162, 13.731], [13.053, 6.185, 6.58], [7.444, 0.872, 10.231], [11.157, 0.864, 12.413], [7.54, 8.343, 9.845], [7.624, 5.991, 10.003], [13.597, 2.438, 6.428], [5.614, 8.727, 12.699], [5.409, 6.544, 7.104], [4.595, 10.533, 9.67], [3.264, 3.795, 11.416], [13.74, 9.542, 1.987], [11.366, 8.329, 8.775], [7.817, 7.095, 1.065], [7.165, 11.769, 4.345], [7.828, 2.742, 4.987], [6.791, 2.824, 11.427], [11.637, 6.661, 1.443], [10.154, 2.928, 10.022], [2.062, 7.494, 5.405], [1.476, 8.611, 10.652], [3.283, 3.077, 5.644], [11.34, 13.733, 14.322], [0.144, 13.531, 1.475], [3.192, 0.364, 14.236], [2.722, 0.709, 7.556], [14.182, 9.274, 14.059], [1.304, 1.581, 9.271], [9.667, 2.22, 13.668], [10.847, 4.623, 4.104], [3.416, 8.556, 1.378], [7.364, 13.245, 1.265], [0.086, 6.63, 4.639]]}}, "structure_relaxed_by_dft": {"cubic_cell_side_angstrom": 14.321, "positions_angstrom": {"As": [[13.448, 8.223, 7.567], [6.235, 1.207, 8.206], [2.397, 10.093, 8.867], [6.925, 5.19, 7.524], [12.586, 11.94, 6.663], [5.759, 13.04, 5.797], [12.55, 0.557, 4.981], [3.976, 12.858, 1.205], [8.543, 5.187, 4.324], [10.67, 11.0, 5.289], [5.077, 8.35, 10.462], [11.313, 9.7, 2.252], [9.528, 12.0, 12.201], [5.172, 10.316, 3.631], [1.829, 12.374, 11.724], [6.07, 11.802, 12.917], [8.981, 3.827, 11.779], [10.681, 4.643, 1.724], [13.462, 12.651, 13.953], [11.887, 10.303, 9.718]], "Se": [[10.986, 11.974, 3.123], [12.828, 4.747, 11.97], [6.177, 8.147, 4.148], [7.154, 10.935, 0.649], [5.322, 4.43, 1.158], [11.882, 4.578, 9.865], [7.53, 11.255, 11.064], [12.384, 2.953, 1.335], [14.271, 13.841, 12.003], [10.65, 6.709, 13.38], [6.276, 5.126, 13.394], [14.093, 13.036, 5.106], [14.138, 2.749, 12.221], [3.476, 13.753, 3.403], [7.646, 13.986, 6.962], [3.876, 10.241, 5.739], [8.281, 8.301, 3.174], [10.971, 10.077, 11.966], [8.139, 2.314, 2.634], [10.069, 11.477, 8.722], [4.427, 13.963, 8.659], [11.076, 13.817, 6.628], [0.698, 6.995, 13.648], [1.484, 12.255, 9.333], [13.59, 0.885, 8.498], [6.059, 2.254, 1.495], [2.209, 4.604, 7.039], [1.643, 6.575, 1.324], [4.326, 5.643, 12.198], [1.753, 11.892, 1.677], [8.875, 6.147, 6.514], [1.72, 2.729, 2.482], [1.761, 9.897, 4.882], [3.84, 5.44, 8.496], [13.796, 2.855, 3.232], [3.074, 4.344, 3.518], [1.84, 3.342, 13.145], [11.483, 8.835, 4.48], [3.333, 9.398, 13.732], [0.643, 7.074, 9.061], [3.635, 14.063, 11.981], [7.123, 13.981, 13.389], [10.398, 13.253, 10.295], [5.3, 0.6, 4.36], [8.955, 8.334, 13.789], [13.25, 6.09, 6.507], [7.551, 0.805, 10.167], [11.185, 0.927, 12.352], [7.455, 8.228, 9.979], [7.483, 5.881, 9.8], [13.369, 2.239, 6.552], [5.478, 8.721, 12.868], [5.191, 6.819, 7.131], [4.575, 10.609, 9.803], [3.477, 3.603, 11.429], [13.759, 9.563, 1.904], [11.308, 8.192, 8.679], [7.66, 7.263, 1.082], [7.077, 11.643, 4.305], [7.797, 2.904, 4.881], [6.86, 2.687, 11.44], [11.806, 6.674, 1.09], [10.266, 2.827, 9.998], [2.046, 7.469, 4.94], [1.361, 8.72, 10.589], [3.442, 3.222, 5.593], [11.375, 13.809, 14.28], [0.215, 13.663, 1.522], [3.223, 0.417, 14.186], [2.778, 0.896, 7.562], [14.104, 9.283, 13.959], [1.322, 1.674, 9.278], [9.871, 2.438, 13.629], [10.925, 4.804, 4.096], [3.283, 8.463, 1.478], [7.36, 13.231, 1.34], [14.295, 6.627, 4.414]]}}, "run_times": ["melt and quench on a learned NEP in LAMMPS, and an anneal on PET-MAD-S 1.6, 6 runs (97 to 104 atoms): 1,026 to 1,146 s each on 4 vCPUs (AMD EPYC).", "r²SCAN+rVV10 relaxation in VASP, 6 runs (97 to 104 atoms): 433 to 1,621 s each on 16 vCPUs (AMD EPYC, Intel Xeon).", "r²SCAN response to a field in VASP, 3 runs (97 to 104 atoms): 1,395 to 2,307 s each on 16 vCPUs (AMD EPYC, Intel Xeon).", "r²SCAN+rVV10 force constants in VASP, 3 runs (97 to 104 atoms): 516 to 942 s each on 16 vCPUs (AMD EPYC, Intel Xeon).", "r²SCAN+rVV10 elastic constants in VASP, 6 runs (97 to 104 atoms): 939 to 1,860 s each on 16 vCPUs (AMD EPYC, Intel Xeon).", "HSE06 levels in VASP, 4 runs (97 to 104 atoms): 166 to 419 s each on 16 vCPUs (AMD EPYC, Intel Xeon).", "r²SCAN optical spectrum in VASP, 4 runs (97 to 104 atoms): 440 to 786 s each on 16 vCPUs (AMD EPYC, Intel Xeon).", "r²SCAN response to a field in VASP, with no result: 66 s on 16 vCPUs (Intel Xeon)."]}